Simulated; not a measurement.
{"formula": "In2S3", "space_group": "Cm", "property": "electronic permittivity and Born charges", "method": {"name": "HSE06 perturbation theory, with the ions held, on the structure from r²SCAN+rVV10", "program": "dft", "known_error": "In our tests of HSE06 on 19 crystals without moments, the electronic permittivity was typically 2% from the measured one, and at worst 35% too low."}, "notes": ["The indices and the reflectance, at normal incidence, hold well below the gap and above the vibrations, and the polarisability is by Clausius and Mossotti's relation. A single permittivity is a mean over directions, and the single index and the reflectance follow from the mean electronic permittivity. The principal indices are listed lowest first, and the birefringence is their spread.", "Tensors have x along a and y in the plane of a and b, and a Born tensor is that of the atom at its site's listed position, with a row for each direction of the field. An element's sites are numbered in the structure's order.", "The structure's stability wasn't tested in HSE06.", "The remaining notes are on the crystal's structure and ground state.", "The gap in r²SCAN+rVV10 is typically 20 to 30% too narrow, by our tests."], "caution": "Some of these results are doubtful; see the notes after them.", "structure": {"cell": {"a": 6.677, "b": 3.782, "c": 9.303, "beta": 104.37}, "sites": [["In", "2a", 0, 0, 0], ["In", "2a", 0.182, 0, 0.5982], ["S", "2a", 0.3723, 0, 0.1347], ["S", "2a", 0.5312, 0, 0.799], ["S", "2a", 0.8062, 0, 0.4641]], "relaxed_in": "r²SCAN+rVV10", "starting_structure": "a calculated one from the Alexandria database"}, "values": {"electronic_permittivity": 6.51, "refractive_index": 2.55, "principal_refractive_indices": [2.384, 2.618, 2.642], "birefringence": 0.258, "reflectance_below_the_gap": 0.191, "electronic_polarisability_Å3_per_formula_unit": 17.6, "electronic_permittivity_tensor": [[6.85, 0, 0.01], [0, 6.98, 0], [0.01, 0, 5.68]], "born_charges_e": [{"site": "In1", "mean": 3.23, "tensor": [[3.46, 0, 0], [0, 4.03, 0], [-0.14, 0, 2.22]]}, {"site": "In2", "mean": 3.24, "tensor": [[3.86, 0, -0.13], [0, 3.68, 0], [0.03, 0, 2.17]]}, {"site": "S1", "mean": -1.94, "tensor": [[-2.42, 0, 0], [0, -2.26, 0], [-0.01, 0, -1.13]]}, {"site": "S2", "mean": -2.61, "tensor": [[-2.59, 0, 0.04], [0, -3.06, 0], [0.09, 0, -2.17]]}, {"site": "S3", "mean": -1.93, "tensor": [[-2.31, 0, 0.09], [0, -2.39, 0], [0.03, 0, -1.09]]}]}, "measured": ["Measured on In2S3 (I41/amd): electronic permittivity 6.5.", "Measured on In2S3 (β, I41/amd): electronic permittivity 6.5 (300 K, n-type).", "Measured on In2S3 (γ, P-3m1): refractive index 2.84 (300 K, Sb-doped)."], "ground_state": {"method": "r²SCAN+rVV10", "program": "dft", "energy_above_hull_meV_per_atom": 27, "magnetic_order": "none"}, "notes_on_the_results": {"notes": ["Those differ slightly, which adds to the error of any difference between the runs, and can by itself fail a check.", "The field's first k-mesh was too coarse, so HSE06's response is from a finer one.", "Light that passes straight through the layers has indices of 2.618 and 2.642, which differ by 0.025.", "Where the gap without exact exchange is narrow or closed, as it is here, HSE06's electronic permittivity can be far off.", "The remaining notes are on the crystal's structure and ground state.", "In a separate calculation of its elastic constants at 0 K, a strain lowered the structure's energy, so it came out mechanically unstable. These values are for it undistorted.", "The crystal lies 27 meV per atom above another structure of this formula, a measured one (COD 4000813) in space group I4_1/amd."]}, "run_times": {"this_property": ["HSE06 single point (5 atoms, 36 k-points): 7 s on 16 vCPUs (AMD EPYC).", "HSE06 DFPT permittivity and Born charges with their ground state (5 atoms, 36 k-points): 4.5 min on 16 vCPUs (AMD EPYC).", "r²SCAN DFPT permittivity and Born charges with their ground state (5 atoms, 36 k-points): 34 s on 4 vCPUs (AMD EPYC).", "r²SCAN DFPT permittivity and Born charges with their ground state (5 atoms, 144 k-points, further k-points of its own for the field's response): 18 s on 16 vCPUs (AMD EPYC).", "HSE06 DFPT permittivity and Born charges with their ground state (5 atoms, 180 k-points, further k-points of its own for the field's response): 66 s on 32 vCPUs (AMD EPYC).", "Together these used 1.9 vCPU-hours."]}}